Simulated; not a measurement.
{"formula": "Ta2MoCo", "space_group": "P4/mmm", "property": "magnetocrystalline anisotropy and orbital moments", "method": {"name": "r²SCAN with spin–orbit coupling, in the projected form, by second variation, summed by tetrahedra", "program": "dft", "known_error": "On 20 ferromagnetic metals in our tests, given their measured structures and orders, it had the measured easy direction for 16 and the anisotropy constant within a factor of two for 10, but another order can reverse its sign. r²SCAN has no unique form for spins that can tilt. On 60 random magnets with small cells, in the DFT code but with smearing, older PAW data and coarser k-meshes, the spin–orbit part in its multicollinear form, which we trust less, differed from the projected form's by a median of 21%, and had the other sign for 6. In the projected form, second variation came within 10% of self-consistent runs for 56 of the 58 of those that had both."}, "notes": ["The anisotropy field is 2K/M, the magnetic hardness is √(K/μ₀M²), and the bound on the energy product is for a coercivity as large as that field.", "With so heavy an element, second variation can be a third off a self-consistent result.", "The anisotropy is for 0 K, and includes the dipolar energy. We haven't tested the orbital moments against measurements.", "The remaining notes are on the crystal's structure and ground state.", "r²SCAN puts the magnetic metals Cr, Fe and Co too low in energy beside many of their compounds, so one that has been made can seem unstable, most of all where that element is among its competing phases.", "r²SCAN can give a metal moments that are too large, or that the real one lacks, and can choose the wrong order."], "structure": {"cell": {"a": 3.186, "c": 6.157}, "sites": [["Ta", "2g", 0, 0, 0.2544], ["Mo", "1c", 0.5, 0.5, 0], ["Co", "1d", 0.5, 0.5, 0.5]], "relaxed_in": "r²SCAN", "starting_structure": "a calculated one from the Alexandria database"}, "values": {"anisotropy_constant_MJ_per_m3": 0.75, "anisotropy_energy_meV_per_magnetic_atom": 0.29, "easy_axis": "c", "direction_is_clear_of_the_k_point_error": true, "anisotropy_field_T": 8.1, "magnetic_hardness_parameter": 4.18, "bound_on_the_energy_product_kJ_per_m3": 11, "spin_magnetisation_T": 0.23, "orbital_moments_μB": {"spins along c": {"Mo": 0.004, "Co": 0.089}, "spins along a": {"Mo": -0.008, "Co": 0.093}}}, "ground_state": {"method": "r²SCAN", "program": "dft", "energy_above_hull_meV_per_atom": 30, "magnetic_order": "ferromagnetic"}, "notes_on_the_results": {"notes": ["Spin–orbit coupling is added to the collinear state by second variation. In r²SCAN the spin moments within atomic spheres are Mo −0.11, Co 1.55 μB.", "The easy axis is c. Spins at right angles to it, along a, cost 0.294 meV per magnetic atom more, so K = 0.75 MJ/m³, to within about 0.23 from the k-points and how they are summed.", "In meV per magnetic atom, the energy along a less that along c is made of +0.49 from spin–orbit coupling in second variation with smearing, −0.18 from removing the smearing and −0.01 from the dipolar fields between the atoms (without a sample's shape). Half the change in each element's spin–orbit energy is Ta +0.65, Mo −0.04, Co −0.02. That splits what two elements cause together equally between them, and would add up to the first part if second order were exact.", "Orbital moments are means over a site's atoms, projected on orthogonalised (Löwdin) atomic orbitals, in second variation, and positive where parallel to the atom's spin.", "The dipolar part is summed over the spin density of the run without spin–orbit coupling. It leaves out each atom's field on itself, taking an atom to be all the points that lie nearest to it.", "In its projected form, r²SCAN sees the spin density only along the direction that is being tested, so a tilt of the spins away from that direction has no exchange field.", "The finest k-mesh has 15,552 points. The directions' energies are summed on it by tetrahedra, which have no smearing but converge more slowly with the k-mesh. The density, the spin and orbital moments and the elements' shares have a Gaussian smearing of 0.1 eV. The PAW data and the cutoff, of 561 eV, are the defaults of the DFT code."]}, "run_times": {"this_property": ["r²SCAN single point (4 atoms, 576 k-points, spin-polarised): 22 s on 4 vCPUs (Intel Xeon).", "NumPy and SciPy, dipolar sum over the spin density: 2 s on 4 vCPUs (Intel Xeon).", "r²SCAN single point with force-theorem magnetic anisotropy, continued from the converged state, 2 runs (4 atoms, 576 k-points, spin-polarised): 3.0 min (4,608-point k-mesh for the non-self-consistent bands) and 6.0 min (15,552-point k-mesh for the non-self-consistent bands) on 4 vCPUs (Intel Xeon).", "Together these used 38 vCPU-minutes."]}}